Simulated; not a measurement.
{"subject": "A step of wet etching: the Si–O bond of Si(OSiH₃)₂F–OSiH₃, attacked in water by water, with 3 further water molecules", "context": "The cluster is a free molecule that stands for one site of SiO₂, with no lattice to hold it. The etchant is met in rinses and every aqueous bath. Clusters and etchants are crossed systematically, so this needn't be a workable etch, and one step's rate isn't a film's etch rate.", "cluster_smiles": "F[Si:1](O[SiH3])(O[SiH3])[O:2][SiH3]", "etchant_smiles": "[OH2:3]", "numbered_atoms": "1 is the centre, 2 leaves it, and 3 or an atom like it attacks. Protons on N, O, S and halogens are free to move, so the names are of the starting forms.", "total_charge": 0, "method": {"search": "A learned potential (OrbMol-v2), with a correction for the solvent that we fitted to DFT, searched at random for the complexes, intermediates and saddles, with protons passing directly or by way of the other molecules. It kept only paths on which the named etchant breaks the named bond, though a water may bind the centre too, and which leave the cluster's other bonds whole. So an attack by another of the molecules, on another bond or on a capping group may be faster. Most of that search ran on a quicker network that we taught to copy the potential, which then refined the lowest. All structures are closed shells, so no path by way of radicals, or of the solid's own electrons and holes, was searched.", "structures_and_vibrations": "B3LYP-D4 in PySCF, in a C-PCM continuum of water with SMD's radii (but at least 2 Å for metals), then converged the lowest candidates, followed each saddle downhill to both its ends by relaxations in short steps, and gave the vibrations, by differences of its forces. Its basis is def2-SVP on H to F, and def2-TZVP on heavier atoms without the main groups' f functions, with diffuse functions on N, chalcogens and halogens. Every structure, vibration and energy here is from DFT or beyond. ", "energies": "Final energies are single points by PySCF, in the def2-TZVPD basis with density fitting, in SMD's continuum of water at 25 °C, with SMD18's radii for Br and I and at least 2 Å for each metal. Elements past Kr have def2's scalar-relativistic core potentials, and there is no other relativity, no spin–orbit coupling and no counterpoise correction. The second continuum is C-PCM, with 1.2 times the van der Waals radii (1.32 Å for H, and at least 2.4 Å for metals) and no surface tensions. The values in a vacuum are on the same structures. There most ions with two or more negative charges don't bind their last electrons, which only the basis holds in. CCSD(T) is a composite estimate of its basis limit in a vacuum, with ωB97M-V's solvation energy added: Hartree–Fock in quadruple zeta, MP2's correlation extrapolated from triple and quadruple zeta (both by PySCF), and Psi4's DLPNO-CCSD(T) less its local MP2 in triple zeta, with its normal cut-offs, but for a tight one on pairs and looser ones on triples. The bases are jun-cc-pV(n+d)Z for H, B to F and Al to Cl, cc-pwCVnZ for the d block, and aug-cc-pwCVnZ less its highest diffuse shell for the heavier p block, with core potentials from Cu on. The d block's outer cores and the heavier p block's d shells are correlated, and other cores are frozen. On 14 small reactions of ours, the local approximation was 0.014 eV (0.6% of their mean size) from canonical CCSD(T) on average, and at most 0.04 eV (3%), and bound every complex a little too weakly.", "charges_and_bond_orders": "Charges, Wiberg's bond orders (both in intrinsic atomic orbitals) and frontier levels are ωB97M-V's in SMD. Atoms are numbered by their lines in that point's own structure, and angles are in degrees.", "free_energies": "A free energy adds to each method's energy the zero-point and thermal terms of a rigid rotor and harmonic oscillator, with Grimme's free-rotor entropy for soft modes, at 1 mol/L. Each state is the lowest arrangement that was found for it, with no symmetry number or entropy of conformers, so values are for one bond. Changes of conformer and of hydrogen bonds, the moves of protons away from an intermediate's centre or within the reactants' and products' complexes, and a metal's uptake of water are all taken to be fast.", "barriers_and_rates": "The barrier is the largest rise in free energy along the path, from the separate reactants, their complex, or any intermediate that is reached before that rise's top. B3LYP-D4, with estimated thermal terms, judges which minima off the path are so reached. But where such a minimum seemed deep enough to raise the barrier, and its way in lay within about 30 kJ/mol of that top, ωB97M-V at 25 °C settles it for all methods. Every method's barrier is along the path that is lowest by ωB97M-V, which needn't be its own lowest. Rates are Eyring's, with no tunnelling or recrossing. The continuum is that of pure water at 25 °C at every temperature, which is a rough stand-in for a hot or concentrated bath, and its own entropy is counted in the energy. Bringing molecules together costs a gas's entropy here, so a barrier from the separate reactants probably grows too fast with temperature, by roughly 15 kJ/mol in 100 K, and these rates give no reliable activation energy."}, "known_errors": "These calculations missed their check against measurements, in every method. On 31 measured rates of molecules in water, ωB97M-V's barriers are 13 kJ/mol (17%) off on average, which is over a hundredfold in rate. It orders 49 of 53 clearly different pairs of molecules' rates rightly, but its differences are about as far off as the measured ones are large. Against 19 etch rates of Si, Ge and their compounds, each taken as one site's barrier, it's 27 kJ/mol (30%) off, and orders only 16 of 21 clear pairs rightly, so it doesn't predict selectivities. Its 22 activation energies are 30 kJ/mol (51%) too low on average. No molecule tested an oxidation, fluoride's attack on Si, or any bond of Si or Ge but Si–O, and nothing tested HfO₂, ZrO₂, a low-k film or any III–V compound but AlN. For Si–O bonds, ωB97M-V's barriers are 13 kJ/mol (19%) too high on average for four methylsiloxanes with H₃O⁺ and OH⁻, but 30 (30%) too low against six etch rates of silica. In our own tests, three new searches in place of the one, with an earlier and less thorough way of following them up, moved 102 barriers by 4 kJ/mol (6%) on average, 13 of them by over 10, and by at most 26. Converging and vibrating the structures again in a triple-zeta basis on every atom moved 21 smaller cases' barriers by 1.2 kJ/mol (1.4%) on average, and by at most 4. The forces leave out the grid's response. Adding it, on a finer grid, moved 34 structures' free energies by 0.3 kJ/mol on average (0.4% of a typical barrier), and by at most 3.", "separate_reactants": {"about": "The zero of every level is the cluster alone at 1 mol/L, and the etchant together with its waters at 13.8 mol/L, which is pure water's 55.3 shared among such clusters, each in the continuum.", "cluster": {"centre": "Si2", "centre's_charge": 2.02, "centre's_neighbours": [{"atoms": "Si2–O7", "group": "O(Si), which leaves", "length_ang": 1.605, "bond_order": 0.75, "charge": -1.02, "hydrogen_bonds_accepted": 0}, {"atoms": "Si2–F1", "group": "F", "length_ang": 1.605, "bond_order": 0.63, "charge": -0.58, "hydrogen_bonds_accepted": 0, "angle_from_the_leaving_atom": 107}, {"atoms": "Si2–O3", "group": "O(Si)", "length_ang": 1.606, "bond_order": 0.75, "charge": -1.02, "hydrogen_bonds_accepted": 0, "angle_from_the_leaving_atom": 112}, {"atoms": "Si2–O5", "group": "O(Si)", "length_ang": 1.606, "bond_order": 0.75, "charge": -1.02, "hydrogen_bonds_accepted": 0, "angle_from_the_leaving_atom": 112}], "highest_filled_eV": -11.24, "lowest_empty_eV": 0.705}, "etchant_with_its_waters": {"molecules": "4 H₂O", "highest_filled_eV": -11.552}}, "mechanism": "associative: the centre takes a new group, and the bond breaks afterwards", "lowest_path_found": [{"point": "the reactants' complex", "molecules": "Si₄H₉O₃F + 4 H₂O", "free_energy_at_25_C_kJ_per_mol": {"ωB97M-V": 20.8, "PBE0-D3(BJ)": 23.2, "r²SCAN-D4": 19.5, "LC-ωPBE-D3(BJ)": 21.7, "CCSD(T)": 27.1, "ωB97M-V in C-PCM": 25.4}, "energy_without_thermal_terms_by_ωB97M-V_kJ_per_mol": -31.7, "centre": "Si2", "centre's_charge": 2.0, "centre's_neighbours": [{"atoms": "Si2–O7", "group": "O(Si), which leaves", "length_ang": 1.605, "bond_order": 0.75, "charge": -1.01, "hydrogen_bonds_accepted": 0}, {"atoms": "Si2–F1", "group": "F", "length_ang": 1.612, "bond_order": 0.62, "charge": -0.58, "hydrogen_bonds_accepted": 0, "angle_from_the_leaving_atom": 106}, {"atoms": "Si2–O3", "group": "O(Si)", "length_ang": 1.606, "bond_order": 0.75, "charge": -1.01, "hydrogen_bonds_accepted": 0, "angle_from_the_leaving_atom": 113}, {"atoms": "Si2–O5", "group": "O(Si)", "length_ang": 1.608, "bond_order": 0.75, "charge": -1.01, "hydrogen_bonds_accepted": 0, "angle_from_the_leaving_atom": 113}]}, {"point": "saddle 1", "what": "Between the two ends of its descents, Si2–O10 forms.", "unstable_mode_per_cm": "120i", "that_mode_mostly_changes": ["Si2–O10"], "free_energy_at_25_C_kJ_per_mol": {"ωB97M-V": 45.3, "PBE0-D3(BJ)": 51.5, "r²SCAN-D4": 45.9, "LC-ωPBE-D3(BJ)": 48.7, "CCSD(T)": 55.4, "ωB97M-V in C-PCM": 48.7}, "energy_without_thermal_terms_by_ωB97M-V_kJ_per_mol": -10.7, "centre": "Si2", "centre's_charge": 1.95, "centre's_neighbours": [{"atoms": "Si2–O7", "group": "O(Si), which leaves", "length_ang": 1.633, "bond_order": 0.71, "charge": -1.0, "hydrogen_bonds_accepted": 1}, {"atoms": "Si2–F1", "group": "F", "length_ang": 1.652, "bond_order": 0.56, "charge": -0.6, "hydrogen_bonds_accepted": 0, "angle_from_the_leaving_atom": 98}, {"atoms": "Si2–O3", "group": "O(Si)", "length_ang": 1.619, "bond_order": 0.74, "charge": -1.01, "hydrogen_bonds_accepted": 0, "angle_from_the_leaving_atom": 117}, {"atoms": "Si2–O5", "group": "O(Si)", "length_ang": 1.621, "bond_order": 0.74, "charge": -1.01, "hydrogen_bonds_accepted": 0, "angle_from_the_leaving_atom": 118}, {"atoms": "Si2–O10", "group": "OH₂", "length_ang": 2.32, "bond_order": 0.19, "charge": -0.74, "hydrogen_bonds_accepted": 0, "angle_from_the_leaving_atom": 81}]}, {"point": "intermediate 1", "what": "an adduct", "molecules": "Si₄H₁₁O₄F + 3 H₂O", "free_energy_at_25_C_kJ_per_mol": {"ωB97M-V": 36.9, "PBE0-D3(BJ)": 42.2, "r²SCAN-D4": 34.5, "LC-ωPBE-D3(BJ)": 39.0, "CCSD(T)": 47.0, "ωB97M-V in C-PCM": 43.8}, "energy_without_thermal_terms_by_ωB97M-V_kJ_per_mol": -24.1, "centre": "Si2", "centre's_charge": 1.91, "centre's_neighbours": [{"atoms": "Si2–O7", "group": "O(Si), which leaves", "length_ang": 1.65, "bond_order": 0.7, "charge": -1.02, "hydrogen_bonds_accepted": 0}, {"atoms": "Si2–F1", "group": "F", "length_ang": 1.721, "bond_order": 0.49, "charge": -0.62, "hydrogen_bonds_accepted": 0, "angle_from_the_leaving_atom": 93}, {"atoms": "Si2–O3", "group": "O(Si)", "length_ang": 1.649, "bond_order": 0.7, "charge": -1.02, "hydrogen_bonds_accepted": 0, "angle_from_the_leaving_atom": 122}, {"atoms": "Si2–O5", "group": "O(Si)", "length_ang": 1.651, "bond_order": 0.69, "charge": -1.02, "hydrogen_bonds_accepted": 0, "angle_from_the_leaving_atom": 119}, {"atoms": "Si2–O9", "group": "OH₂", "length_ang": 1.893, "bond_order": 0.4, "charge": -0.71, "hydrogen_bonds_accepted": 0, "angle_from_the_leaving_atom": 87}]}, {"point": "saddle 2", "what": "Between the two ends of its descents, H25 moves from O10 to O11 and H28 moves from O12 to O10.", "unstable_mode_per_cm": "424i", "that_mode_mostly_changes": ["O10–H25", "O11–H25"], "free_energy_at_25_C_kJ_per_mol": {"ωB97M-V": 63.9, "PBE0-D3(BJ)": 62.0, "r²SCAN-D4": 49.1, "LC-ωPBE-D3(BJ)": 61.6, "CCSD(T)": 82.6, "ωB97M-V in C-PCM": 77.3}, "energy_without_thermal_terms_by_ωB97M-V_kJ_per_mol": 5.7, "centre": "Si2", "centre's_charge": 1.89, "centre's_neighbours": [{"atoms": "Si2–O7", "group": "O(Si), which leaves", "length_ang": 1.668, "bond_order": 0.68, "charge": -1.02, "hydrogen_bonds_accepted": 0}, {"atoms": "Si2–F1", "group": "F", "length_ang": 1.769, "bond_order": 0.44, "charge": -0.62, "hydrogen_bonds_accepted": 0, "angle_from_the_leaving_atom": 90}, {"atoms": "Si2–O3", "group": "O(Si)", "length_ang": 1.665, "bond_order": 0.68, "charge": -1.02, "hydrogen_bonds_accepted": 0, "angle_from_the_leaving_atom": 121}, {"atoms": "Si2–O5", "group": "O(Si)", "length_ang": 1.668, "bond_order": 0.68, "charge": -1.02, "hydrogen_bonds_accepted": 0, "angle_from_the_leaving_atom": 118}, {"atoms": "Si2–O12", "group": "OH", "length_ang": 1.776, "bond_order": 0.52, "charge": -0.83, "hydrogen_bonds_accepted": 2, "angle_from_the_leaving_atom": 92}], "other_changing_bonds": [{"atoms": "O10–H25", "length_ang": 1.261, "bond_order": 0.37}, {"atoms": "O10–H28", "length_ang": 1.02, "bond_order": 0.67}, {"atoms": "O11–H25", "length_ang": 1.164, "bond_order": 0.46}, {"atoms": "O12–H28", "length_ang": 1.574, "bond_order": 0.17}]}, {"point": "intermediate 2", "what": "an adduct", "molecules": "Si₄H₁₀O₄F⁻ + H₃O⁺ + 2 H₂O", "free_energy_at_25_C_kJ_per_mol": {"ωB97M-V": 60.5, "PBE0-D3(BJ)": 59.0, "r²SCAN-D4": 50.0, "LC-ωPBE-D3(BJ)": 59.6, "CCSD(T)": 74.4, "ωB97M-V in C-PCM": 71.4}, "energy_without_thermal_terms_by_ωB97M-V_kJ_per_mol": -11.4, "centre": "Si2", "centre's_charge": 1.9, "centre's_neighbours": [{"atoms": "Si2–O7", "group": "O(Si), which leaves", "length_ang": 1.766, "bond_order": 0.52, "charge": -0.98, "hydrogen_bonds_accepted": 1}, {"atoms": "Si2–F1", "group": "F", "length_ang": 1.755, "bond_order": 0.46, "charge": -0.63, "hydrogen_bonds_accepted": 0, "angle_from_the_leaving_atom": 178}, {"atoms": "Si2–O3", "group": "O(Si)", "length_ang": 1.667, "bond_order": 0.66, "charge": -1.01, "hydrogen_bonds_accepted": 0, "angle_from_the_leaving_atom": 90}, {"atoms": "Si2–O5", "group": "O(Si)", "length_ang": 1.682, "bond_order": 0.65, "charge": -1.0, "hydrogen_bonds_accepted": 1, "angle_from_the_leaving_atom": 92}, {"atoms": "Si2–O11", "group": "OH", "length_ang": 1.681, "bond_order": 0.69, "charge": -0.87, "hydrogen_bonds_accepted": 1, "angle_from_the_leaving_atom": 90}]}, {"point": "saddle 3", "what": "Between the two ends of its descents, H25 moves from O10 to O3.", "unstable_mode_per_cm": "442i", "that_mode_mostly_changes": ["O3–H25", "O10–H25"], "free_energy_at_25_C_kJ_per_mol": {"ωB97M-V": 54.0, "PBE0-D3(BJ)": 52.1, "r²SCAN-D4": 42.8, "LC-ωPBE-D3(BJ)": 51.0, "CCSD(T)": 68.1, "ωB97M-V in C-PCM": 59.2}, "energy_without_thermal_terms_by_ωB97M-V_kJ_per_mol": -2.1, "note": "By ωB97M-V, with the thermal terms, it lies under a neighbouring minimum, and so is no barrier from that side.", "centre": "Si2", "centre's_charge": 1.91, "centre's_neighbours": [{"atoms": "Si2–O7", "group": "O(Si), which leaves", "length_ang": 1.661, "bond_order": 0.67, "charge": -1.01, "hydrogen_bonds_accepted": 0}, {"atoms": "Si2–F1", "group": "F", "length_ang": 1.731, "bond_order": 0.48, "charge": -0.63, "hydrogen_bonds_accepted": 0, "angle_from_the_leaving_atom": 91}, {"atoms": "Si2–O3", "group": "O(Si)", "length_ang": 1.815, "bond_order": 0.46, "charge": -0.92, "hydrogen_bonds_accepted": 1, "angle_from_the_leaving_atom": 88}, {"atoms": "Si2–O5", "group": "O(Si)", "length_ang": 1.658, "bond_order": 0.68, "charge": -1.02, "hydrogen_bonds_accepted": 0, "angle_from_the_leaving_atom": 120}, {"atoms": "Si2–O9", "group": "OH", "length_ang": 1.675, "bond_order": 0.69, "charge": -0.87, "hydrogen_bonds_accepted": 1, "angle_from_the_leaving_atom": 120}], "other_changing_bonds": [{"atoms": "O3–H25", "length_ang": 1.239, "bond_order": 0.38}, {"atoms": "O10–H25", "length_ang": 1.175, "bond_order": 0.45}]}, {"point": "intermediate 3", "what": "an adduct", "molecules": "Si₄H₁₁O₄F + 3 H₂O", "free_energy_at_25_C_kJ_per_mol": {"ωB97M-V": 52.6, "PBE0-D3(BJ)": 54.4, "r²SCAN-D4": 48.0, "LC-ωPBE-D3(BJ)": 51.9, "CCSD(T)": 63.5, "ωB97M-V in C-PCM": 54.5}, "energy_without_thermal_terms_by_ωB97M-V_kJ_per_mol": -7.4, "note": "It's the same molecule as intermediate 4, but for its conformer and any protons away from the centre, with a like group named as the one that leaves. So no saddle need be crossed between them.", "centre": "Si2", "centre's_charge": 1.92, "centre's_neighbours": [{"atoms": "Si2–O7", "group": "O(Si), which leaves", "length_ang": 1.652, "bond_order": 0.67, "charge": -1.01, "hydrogen_bonds_accepted": 0}, {"atoms": "Si2–F1", "group": "F", "length_ang": 1.706, "bond_order": 0.51, "charge": -0.62, "hydrogen_bonds_accepted": 0, "angle_from_the_leaving_atom": 93}, {"atoms": "Si2–O3", "group": "OH(Si)", "length_ang": 1.884, "bond_order": 0.39, "charge": -0.85, "hydrogen_bonds_accepted": 0, "angle_from_the_leaving_atom": 85}, {"atoms": "Si2–O5", "group": "O(Si)", "length_ang": 1.648, "bond_order": 0.7, "charge": -1.02, "hydrogen_bonds_accepted": 0, "angle_from_the_leaving_atom": 120}, {"atoms": "Si2–O9", "group": "OH", "length_ang": 1.667, "bond_order": 0.7, "charge": -0.87, "hydrogen_bonds_accepted": 1, "angle_from_the_leaving_atom": 120}]}, {"point": "intermediate 4", "what": "an adduct", "molecules": "Si₄H₁₁O₄F + 3 H₂O", "free_energy_at_25_C_kJ_per_mol": {"ωB97M-V": 51.3, "PBE0-D3(BJ)": 52.6, "r²SCAN-D4": 48.1, "LC-ωPBE-D3(BJ)": 49.6, "CCSD(T)": 63.5, "ωB97M-V in C-PCM": 55.5}, "energy_without_thermal_terms_by_ωB97M-V_kJ_per_mol": -9.5, "note": "It's the same molecule as intermediate 3, but for its conformer and any protons away from the centre, with a like group named as the one that leaves. So no saddle need be crossed between them.", "centre": "Si2", "centre's_charge": 1.93, "centre's_neighbours": [{"atoms": "Si2–O7", "group": "OH(Si), which leaves", "length_ang": 1.941, "bond_order": 0.35, "charge": -0.85, "hydrogen_bonds_accepted": 0}, {"atoms": "Si2–F1", "group": "F", "length_ang": 1.687, "bond_order": 0.53, "charge": -0.63, "hydrogen_bonds_accepted": 0, "angle_from_the_leaving_atom": 176}, {"atoms": "Si2–O3", "group": "O(Si)", "length_ang": 1.642, "bond_order": 0.71, "charge": -1.01, "hydrogen_bonds_accepted": 0, "angle_from_the_leaving_atom": 89}, {"atoms": "Si2–O5", "group": "O(Si)", "length_ang": 1.651, "bond_order": 0.67, "charge": -1.01, "hydrogen_bonds_accepted": 0, "angle_from_the_leaving_atom": 84}, {"atoms": "Si2–O12", "group": "OH", "length_ang": 1.665, "bond_order": 0.71, "charge": -0.87, "hydrogen_bonds_accepted": 1, "angle_from_the_leaving_atom": 85}]}, {"point": "saddle 4", "what": "Between the two ends of its descents, Si2–O7 breaks.", "unstable_mode_per_cm": "127i", "that_mode_mostly_changes": ["Si2–O7"], "free_energy_at_25_C_kJ_per_mol": {"ωB97M-V": 52.1, "PBE0-D3(BJ)": 56.2, "r²SCAN-D4": 52.1, "LC-ωPBE-D3(BJ)": 54.1, "CCSD(T)": 63.6, "ωB97M-V in C-PCM": 55.4}, "energy_without_thermal_terms_by_ωB97M-V_kJ_per_mol": -6.9, "centre": "Si2", "centre's_charge": 1.96, "centre's_neighbours": [{"atoms": "Si2–O7", "group": "OH(Si), which leaves", "length_ang": 2.281, "bond_order": 0.19, "charge": -0.87, "hydrogen_bonds_accepted": 0}, {"atoms": "Si2–F1", "group": "F", "length_ang": 1.648, "bond_order": 0.57, "charge": -0.61, "hydrogen_bonds_accepted": 0, "angle_from_the_leaving_atom": 178}, {"atoms": "Si2–O3", "group": "O(Si)", "length_ang": 1.62, "bond_order": 0.74, "charge": -1.01, "hydrogen_bonds_accepted": 0, "angle_from_the_leaving_atom": 83}, {"atoms": "Si2–O5", "group": "O(Si)", "length_ang": 1.626, "bond_order": 0.71, "charge": -1.01, "hydrogen_bonds_accepted": 0, "angle_from_the_leaving_atom": 80}, {"atoms": "Si2–O12", "group": "OH", "length_ang": 1.648, "bond_order": 0.73, "charge": -0.87, "hydrogen_bonds_accepted": 1, "angle_from_the_leaving_atom": 80}]}, {"point": "the products' complex", "molecules": "Si₃H₇O₃F + SiH₄O + 3 H₂O", "free_energy_at_25_C_kJ_per_mol": {"ωB97M-V": 29.3, "PBE0-D3(BJ)": 24.1, "r²SCAN-D4": 23.5, "LC-ωPBE-D3(BJ)": 26.7, "CCSD(T)": 36.6, "ωB97M-V in C-PCM": 34.6}, "energy_without_thermal_terms_by_ωB97M-V_kJ_per_mol": -26.9, "centre": "Si2", "centre's_charge": 2.0, "centre's_neighbours": [{"atoms": "Si2–O7", "group": "OH(Si), which leaves", "length_ang": 3.941, "bond_order": 0, "charge": -0.9, "hydrogen_bonds_accepted": 1}, {"atoms": "Si2–F1", "group": "F", "length_ang": 1.612, "bond_order": 0.62, "charge": -0.58, "hydrogen_bonds_accepted": 0}, {"atoms": "Si2–O3", "group": "O(Si)", "length_ang": 1.608, "bond_order": 0.74, "charge": -1.02, "hydrogen_bonds_accepted": 0}, {"atoms": "Si2–O5", "group": "O(Si)", "length_ang": 1.601, "bond_order": 0.75, "charge": -1.01, "hydrogen_bonds_accepted": 0}, {"atoms": "Si2–O11", "group": "OH", "length_ang": 1.615, "bond_order": 0.78, "charge": -0.92, "hydrogen_bonds_accepted": 1}]}], "barrier": {"at_25_C_kJ_per_mol": {"ωB97M-V": 63.9, "PBE0-D3(BJ)": 62.0, "r²SCAN-D4": 52.1, "LC-ωPBE-D3(BJ)": 61.6, "CCSD(T)": 82.6, "ωB97M-V in C-PCM": 77.3}, "range_over_the_methods_kJ_per_mol": 30.5, "that_range_as_percent_of_ωB97M-V's_barrier": 48, "by_ωB97M-V_it_runs": "from the separate reactants to saddle 2", "its_parts_by_ωB97M-V_kJ_per_mol": {"energy_in_a_vacuum": 51.3, "the_continuum": -45.6, "zero_point_energy": 3.2, "thermal_enthalpy": -6.8, "minus_T_times_entropy": 61.8}, "the_same_rise_by_the_structures'_B3LYP-D4_kJ_per_mol": 72.8}, "rates": [{"celsius": 25, "barrier_by_ωB97M-V_kJ_per_mol": 63.9, "log10_of_the_rate_per_second_in_pure_water": {"ωB97M-V": 1.6, "PBE0-D3(BJ)": 1.9, "r²SCAN-D4": 3.7, "LC-ωPBE-D3(BJ)": 2.0, "CCSD(T)": -1.7, "ωB97M-V in C-PCM": -0.7}}, {"celsius": 80, "barrier_by_ωB97M-V_kJ_per_mol": 75.1, "log10_of_the_rate_per_second_in_pure_water": {"ωB97M-V": 1.8, "PBE0-D3(BJ)": 2.0, "r²SCAN-D4": 3.7, "LC-ωPBE-D3(BJ)": 2.1, "CCSD(T)": -1.0, "ωB97M-V in C-PCM": -0.2}}, {"celsius": 160, "barrier_by_ωB97M-V_kJ_per_mol": 91.3, "log10_of_the_rate_per_second_in_pure_water": {"ωB97M-V": 2.0, "PBE0-D3(BJ)": 2.2, "r²SCAN-D4": 3.7, "LC-ωPBE-D3(BJ)": 2.2, "CCSD(T)": -0.3, "ωB97M-V in C-PCM": 0.3}}], "net_reaction": {"about": "That bond's reaction with the neutral reagent, between separate molecules in the continuum with no explicit water, each at 1 mol/L but for water, which is pure. Against eight measured equilibria, ωB97M-V's net reactions are 28 kJ/mol (109%) too favourable for the four in which HF replaces a borate's OH, and 6 (47%) off on average for the rest.", "smiles": "F[Si](O[SiH3])(O[SiH3])O[SiH3] + O >> O[SiH3] + O[Si](F)(O[SiH3])O[SiH3]", "free_energy_at_25_C_kJ_per_mol": {"ωB97M-V": 5.2, "PBE0-D3(BJ)": 6.0, "r²SCAN-D4": 4.6, "LC-ωPBE-D3(BJ)": 7.8, "CCSD(T)": 7.5, "ωB97M-V in C-PCM": 6.1}, "energy_without_thermal_terms_by_ωB97M-V_kJ_per_mol": 18.9}, "other_saddles_or_held_points": {"about": "These are the structures' own B3LYP-D4 energies, with no thermal terms, above the reactants' complex. None is on the paths above.", "list": [{"between": ["intermediate 4", "intermediate 2"], "is_a_saddle": true, "energy_kJ_per_mol": 32.4, "changing_bonds_ang": ["O–H 1.24", "O–H 1.18"]}, {"between": ["the reactants' complex", "intermediate 2"], "is_a_saddle": true, "energy_kJ_per_mol": 53.8, "changing_bonds_ang": ["O–H 1.25", "O–H 1.17", "O–H 1.58"]}, {"between": ["the products' complex", "intermediate 1"], "is_a_saddle": true, "energy_kJ_per_mol": 56.3, "changing_bonds_ang": ["Si–O 1.82", "O–H 1.43", "O–H 1.55", "O–H 1.03", "O–H 1.07"]}, {"between": ["intermediate 1", "a side reaction's product"], "is_a_saddle": true, "energy_kJ_per_mol": 56.5, "changing_bonds_ang": ["Si–O 1.82", "O–H 1.43", "O–H 1.55", "O–H 1.03", "O–H 1.07"]}, {"between": ["intermediate 3", "intermediate 1"], "is_a_saddle": true, "energy_kJ_per_mol": 71.9, "changing_bonds_ang": ["O–H 2.00", "O–H 1.29", "O–H 1.13"]}]}, "starts_in_the_search": 9764, "series": ["Si–OSiH₃, with F or OSiH₃ on the centre, in which what changes is the number of OSiH₃ groups on the centre", "Si(OSiH₃)₂R–OSiH₃, in which what changes is the group R on the centre", "Si(OSiH₃)₂F–OSiH₃ with each etchant"], "structures_ang": {"the separate cluster": ["F -1.086 2.367 -0.563", "Si -0.433 0.937 -0.238", "O 0.934 1.213 0.558", "Si 2.558 0.988 0.772", "O -1.490 0.125 0.658", "Si -1.911 -0.629 2.069", "O -0.168 0.209 -1.644", "Si -0.313 -1.086 -2.662", "H 3.202 2.317 0.859", "H 2.765 0.236 2.030", "H 3.104 0.226 -0.376", "H -2.403 -1.984 1.737", "H -2.980 0.158 2.723", "H -0.724 -0.715 2.952", "H 1.004 -1.755 -2.765", "H -0.735 -0.583 -3.988", "H -1.322 -2.026 -2.122"], "the reactants' complex": ["F 2.474 2.329 1.143", "Si 1.178 1.584 0.537", "O 1.528 0.017 0.502", "Si 2.368 -1.313 0.997", "O -0.027 1.923 1.547", "Si -1.598 2.389 1.764", "O 0.968 2.203 -0.928", "Si 0.231 2.253 -2.405", "O -1.354 0.107 -0.646", "O -0.490 -3.649 -0.091", "O -1.573 -1.645 1.440", "O -0.072 -1.833 -2.101", "H 2.547 -2.206 -0.168", "H 1.601 -2.004 2.058", "H 3.688 -0.893 1.523", "H -2.417 1.215 2.134", "H -1.614 3.373 2.870", "H -2.119 3.017 0.529", "H 0.911 3.317 -3.178", "H -1.201 2.591 -2.258", "H 0.392 0.958 -3.100", "H -2.244 0.316 -0.964", "H -1.489 -0.474 0.144", "H 0.341 -4.055 0.199", "H -0.244 -3.064 -0.852", "H -1.138 -2.418 1.001", "H -0.991 -1.409 2.178", "H -0.508 -1.068 -1.649", "H 0.850 -1.560 -2.224"], "saddle 1": ["F 0.977 0.405 -2.128", "Si -0.157 0.527 -0.932", "O 0.767 1.141 0.247", "Si 2.324 1.552 0.603", "O -1.221 1.508 -1.663", "Si -1.517 2.203 -3.132", "O -0.538 -1.056 -0.818", "Si -1.887 -1.996 -0.568", "O -0.598 -0.053 3.022", "O -1.777 0.663 0.723", "O 1.602 -1.589 2.537", "O 1.865 -2.426 -0.075", "H 2.392 1.814 2.058", "H 2.701 2.776 -0.145", "H 3.246 0.450 0.244", "H -0.440 3.165 -3.466", "H -1.594 1.158 -4.180", "H -2.812 2.911 -3.028", "H -1.616 -3.280 -1.255", "H -3.081 -1.354 -1.160", "H -2.083 -2.246 0.876", "H -1.163 -0.603 3.585", "H 0.199 -0.611 2.832", "H -1.376 0.431 1.605", "H -2.095 1.575 0.807", "H 1.747 -1.875 1.602", "H 2.431 -1.167 2.808", "H 1.081 -2.008 -0.482", "H 2.623 -2.012 -0.517"], "intermediate 1": ["F -0.770 -0.557 -2.237", "Si 0.126 0.118 -0.933", "O 1.551 -0.500 -1.487", "Si 1.991 -1.516 -2.709", "O -0.724 -0.727 0.202", "Si -1.929 -1.848 0.203", "O -0.351 1.655 -1.295", "Si -1.380 2.333 -2.391", "O 1.142 0.886 0.468", "O 0.043 -0.494 3.669", "O 2.164 -0.966 2.011", "O -0.481 1.937 2.326", "H 3.451 -1.731 -2.584", "H 1.294 -2.820 -2.594", "H 1.699 -0.916 -4.033", "H -2.181 -2.205 1.620", "H -3.173 -1.297 -0.388", "H -1.527 -3.065 -0.542", "H -2.754 1.799 -2.232", "H -1.391 3.791 -2.124", "H -0.915 2.096 -3.778", "H 0.569 1.374 1.121", "H 1.630 0.194 1.018", "H -0.235 0.352 3.254", "H -0.680 -1.112 3.483", "H 1.452 -0.883 2.697", "H 2.991 -0.747 2.467", "H -1.386 2.094 2.009", "H -0.224 2.755 2.781"], "saddle 2": ["F 0.158 -0.416 2.268", "Si 0.329 0.366 0.689", "O -0.580 -0.853 0.010", "Si -1.307 -2.204 0.602", "O 1.986 0.233 0.818", "Si 2.988 -0.367 1.978", "O -0.402 1.734 1.302", "Si -1.002 2.126 2.784", "O 1.258 -0.708 -2.794", "O -1.725 1.184 -2.309", "O -1.182 -0.790 -3.597", "O 0.460 1.086 -0.928", "H -1.963 -2.871 -0.550", "H -0.326 -3.145 1.195", "H -2.346 -1.876 1.609", "H 2.842 0.357 3.265", "H 4.374 -0.172 1.484", "H 2.768 -1.817 2.201", "H 0.046 2.095 3.833", "H -1.519 3.514 2.678", "H -2.121 1.237 3.180", "H 1.071 -0.048 -2.072", "H 1.563 -1.508 -2.340", "H -2.485 1.037 -1.722", "H -1.520 0.157 -3.011", "H -1.245 -0.620 -4.552", "H -0.187 -0.865 -3.362", "H -0.898 1.222 -1.712", "H 0.968 1.910 -0.947"], "intermediate 2": ["F 2.064 0.309 1.334", "Si 0.500 0.391 0.542", "O -0.192 0.853 1.987", "Si 0.315 1.112 3.531", "O 0.602 -1.253 0.201", "Si 1.650 -2.385 0.820", "O -1.076 0.534 -0.241", "Si -2.517 0.775 0.539", "O -0.377 -2.266 -2.210", "O -1.197 0.106 -2.730", "O 1.149 1.489 -0.553", "O 0.859 1.530 -3.256", "H 0.894 -0.116 4.126", "H 1.312 2.208 3.596", "H -0.883 1.506 4.311", "H 3.031 -2.196 0.320", "H 1.636 -2.379 2.301", "H 1.147 -3.694 0.339", "H -2.797 -0.270 1.552", "H -3.552 0.679 -0.523", "H -2.618 2.118 1.156", "H -1.084 -2.915 -2.073", "H -0.107 -1.973 -1.308", "H -0.912 -0.875 -2.707", "H -1.198 0.340 -1.717", "H 2.085 1.670 -0.380", "H -0.411 0.654 -3.097", "H 0.658 2.423 -3.577", "H 1.020 1.624 -2.282"], "saddle 3": ["F 0.589 -2.550 -0.517", "Si 0.470 -0.847 -0.235", "O 0.344 0.932 0.102", "Si 1.366 1.817 1.080", "O 0.253 -0.539 -1.850", "Si 0.159 -1.464 -3.209", "O 1.991 -0.807 0.430", "Si 3.189 -1.892 0.742", "O -0.877 -1.075 0.735", "O -1.428 2.092 -1.058", "O -1.982 0.696 2.476", "O -3.306 2.213 0.694", "H 2.705 1.983 0.473", "H 1.478 1.218 2.427", "H 0.724 3.150 1.191", "H -0.070 -0.538 -4.344", "H 1.420 -2.209 -3.443", "H -0.971 -2.422 -3.136", "H 3.682 -2.518 -0.509", "H 4.296 -1.137 1.376", "H 2.727 -2.950 1.673", "H -1.155 -1.999 0.821", "H -2.229 2.139 -0.421", "H -1.700 1.568 -1.830", "H -0.564 1.520 -0.503", "H -1.568 0.021 1.882", "H -2.506 0.189 3.114", "H -4.127 1.770 0.430", "H -2.910 1.640 1.407"], "intermediate 3": ["F 0.588 -2.634 -0.547", "Si 0.443 -0.951 -0.303", "O 0.308 0.898 0.031", "Si 1.372 1.808 0.976", "O 0.315 -0.616 -1.911", "Si 0.281 -1.492 -3.307", "O 1.909 -0.837 0.451", "Si 3.146 -1.845 0.867", "O -0.952 -1.114 0.594", "O -1.578 2.107 -1.092", "O -1.874 0.645 2.486", "O -3.296 2.360 0.936", "H 2.697 1.903 0.331", "H 1.466 1.243 2.335", "H 0.743 3.148 1.026", "H 0.115 -0.527 -4.419", "H 1.547 -2.240 -3.493", "H -0.858 -2.442 -3.311", "H 3.734 -2.478 -0.338", "H 4.169 -1.009 1.537", "H 2.678 -2.896 1.802", "H -1.270 -2.025 0.684", "H -2.295 2.208 -0.403", "H -1.958 1.558 -1.796", "H -0.484 1.396 -0.449", "H -1.538 -0.020 1.838", "H -2.371 0.133 3.141", "H -4.180 1.995 0.778", "H -2.856 1.723 1.558"], "intermediate 4": ["F 1.267 2.482 -1.505", "Si 0.816 1.080 -0.682", "O 2.248 0.323 -0.946", "Si 3.192 -0.862 -0.300", "O 0.590 1.844 0.763", "Si 0.791 3.354 1.396", "O 0.191 -0.480 0.289", "Si -0.322 -0.470 1.900", "O -0.315 -2.536 -1.068", "O -3.027 0.180 -0.859", "O -2.977 -2.538 -0.830", "O -0.464 0.771 -1.702", "H 2.690 -2.203 -0.684", "H 4.559 -0.679 -0.838", "H 3.223 -0.756 1.179", "H 0.420 3.269 2.827", "H -0.089 4.331 0.711", "H 2.204 3.787 1.273", "H -1.480 0.428 2.082", "H -0.735 -1.870 2.150", "H 0.795 -0.111 2.793", "H -0.004 -1.341 -0.271", "H 0.066 -3.333 -0.667", "H -3.147 0.580 0.016", "H -3.078 -1.551 -0.833", "H -1.306 -2.645 -1.016", "H -3.475 -2.850 -1.600", "H -0.527 1.384 -2.451", "H -2.107 0.413 -1.126"], "saddle 4": ["F 1.394 2.567 -1.675", "Si 0.978 1.213 -0.833", "O 2.383 0.414 -0.941", "Si 3.213 -0.860 -0.293", "O 0.615 1.876 0.606", "Si 0.534 3.326 1.393", "O 0.323 -0.641 0.323", "Si -0.211 -0.572 1.900", "O -0.422 -2.685 -1.104", "O -2.866 0.361 -0.780", "O -3.080 -2.360 -0.736", "O -0.281 0.712 -1.772", "H 2.657 -2.148 -0.761", "H 4.608 -0.728 -0.777", "H 3.202 -0.802 1.186", "H 0.089 3.045 2.775", "H -0.440 4.214 0.717", "H 1.869 3.969 1.410", "H -1.405 0.295 2.032", "H -0.575 -1.956 2.297", "H 0.876 -0.075 2.769", "H 0.055 -1.443 -0.232", "H -0.131 -3.526 -0.719", "H -2.898 0.748 0.109", "H -3.075 -1.369 -0.747", "H -1.411 -2.674 -1.007", "H -3.655 -2.621 -1.472", "H -0.407 1.222 -2.588", "H -1.940 0.500 -1.083"], "the products' complex": ["F -3.232 -0.015 1.522", "Si -1.727 -0.143 0.961", "O -1.463 1.148 0.041", "Si -1.120 2.745 -0.193", "O -0.775 -0.193 2.247", "Si 0.462 -0.505 3.284", "O 1.724 -0.140 -0.943", "Si 2.479 0.948 0.046", "O -0.024 0.299 -3.012", "O -2.061 -1.378 -2.440", "O -1.604 -1.512 0.113", "O 0.951 -2.547 -0.139", "H 0.075 2.852 -1.057", "H -0.862 3.397 1.112", "H -2.281 3.379 -0.857", "H 1.585 -1.127 2.544", "H 0.901 0.769 3.895", "H -0.023 -1.432 4.333", "H 1.555 1.468 1.087", "H 3.646 0.328 0.723", "H 2.923 2.068 -0.813", "H 0.462 0.123 -3.832", "H 0.636 0.175 -2.288", "H -1.927 -2.227 -2.887", "H -1.308 -0.798 -2.735", "H 1.325 -2.814 0.715", "H -1.821 -1.501 -0.878", "H 0.014 -2.314 0.049", "H 1.489 -1.051 -0.600"]}, "run_times": ["search by a learned potential (OrbMol-v2) plus a model of solvation (29 atoms): 967 s on 32 vCPUs (AMD EPYC).", "convergence of saddles, with the descents to their ends, by B3LYP-D4 in C-PCM water, in PySCF, 9 runs (29 atoms): 356 to 1,355 s each on 16 vCPUs (AMD EPYC, Intel Xeon).", "relaxation of the lowest candidates by B3LYP-D4 in C-PCM water, in PySCF, 6 runs (29 atoms): 397 to 622 s each on 16 vCPUs (AMD EPYC, Intel Xeon).", "vibrations by B3LYP-D4 in C-PCM water, in PySCF, 10 runs (29 atoms): 587 to 781 s each on 32 vCPUs (AMD EPYC, Intel Xeon).", "def2-TZVPD single points in PySCF, in four functionals in SMD water, and in ωB97M-V also in C-PCM and a vacuum, 13 runs (29 atoms): 529 to 714 s each on 8 vCPUs (AMD EPYC).", "search by a learned potential (OrbMol-v2) plus a model of solvation, 4 runs (12 to 17 atoms): 109 to 287 s each on 16 vCPUs (AMD EPYC).", "relaxation of the lowest candidates by B3LYP-D4 in C-PCM water, in PySCF (17 atoms): 213 s on 8 vCPUs (AMD EPYC).", "vibrations by B3LYP-D4 in C-PCM water, in PySCF, 2 runs (14 to 17 atoms): 130 to 227 s each on 16 vCPUs (AMD EPYC).", "relaxation of the lowest candidates by B3LYP-D4 in C-PCM water, in PySCF, 4 runs (3 to 14 atoms): 17 to 327 s each on 4 vCPUs (AMD EPYC).", "vibrations by B3LYP-D4 in C-PCM water, in PySCF, 3 runs (3 to 12 atoms): 7 to 235 s each on 4 vCPUs (AMD EPYC, Intel Xeon).", "search by a learned potential (OrbMol-v2) plus a model of solvation, 2 runs (3 to 6 atoms): 10 to 18 s each on 4 vCPUs (AMD EPYC).", "def2-TZVPD single points in PySCF, in four functionals in SMD water, and in ωB97M-V also in C-PCM and a vacuum, 5 runs (3 to 17 atoms): 18 to 256 s each on 4 vCPUs (AMD EPYC)."]}